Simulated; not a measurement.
{"title": "SOCl₂ breaking its S–Cl bond, on bare monoclinic ZrO₂(001)", "sort": "an etchant's dissociation", "process": "chemical etching, by neutral molecules or atoms in a vacuum, with no ions, light or solvent", "equation": "the surface + SOCl₂(g) → Cl (on 2 Zr) + SOCl (on 1 O and 2 Zr), with the surface's Zr85–O92 parted", "notation": "A star marks an atom that is bound to the rest of the solid, a dot a dangling bond, and (g) one molecule or atom in the gas.", "surface": "bare monoclinic ZrO₂(001).", "molecules": ["SOCl₂, thionyl chloride"], "series": [{"series": "A molecule breaks one of its bonds on a bare surface (the surface: bare monoclinic ZrO₂(001))", "what_changes": "the etchant", "here": "SOCl₂"}, {"series": "A molecule breaks one of its bonds on a bare surface (the etchant: SOCl₂)", "what_changes": "the surface and its site", "here": "bare monoclinic ZrO₂(001)"}], "method": {"slab": "The slab was cut from the bulk crystal, with 4 trilayers, of which the lowest is held. Its back is bare and relaxed. For this record DFT relaxed all but the 24 held atoms of the slab's 96 (Zr₃₂O₆₄), in a periodic cell of 10.26 by 10.46 Å at 90° (1.07 nm²) that is 27.5 Å high.", "dft": "Plane-wave PAW DFT, with a cutoff of 540 eV (around which the plane waves fade out), the Γ point alone, Gaussian smearing of 0.01 eV and a dipole correction. Each gas is one molecule in a box, at the same cutoff. Structures were converged on r²SCAN+rVV10's own forces, to 0.03 eV/Å unless a doubt says otherwise, by our optimiser, in which a learned potential only chooses the next point. Each energy is then a single point with a search for lower electronic states, magnetic ones included. The values in HSE06-D3(BJ), rev-vdW-DF2, RPBE and ωB97M-V are such single points on r²SCAN+rVV10's structures, and not those methods' own minima or saddles. RPBE has no dispersion term, so can put a state that dispersion binds, as it does a large adsorbed molecule, far too high.", "search": "Paths were searched with the potential PET-MAD (PET-MAD-S 1.6, learned from r²SCAN without spin), with D3(BJ) added. From 8 choices of reacting atoms it relaxed 112 poses with the bonds half made, tried to climb from 19 of them to saddles, and drove the bonds from 10 other starts, and found 7 paths, repeats included. One of the lowest paths was then tried in DFT. A lower path, or another reaction altogether, may exist. Any barrier between the gas and the path's start wasn't searched for in DFT. Beside those counts, a second search from 40 new starts, with another learned potential, offered DFT no further path. The lowest product was sought from poses of the whole gas, and then by 653 relaxations in another learned potential, with the fragments set down at random sites or as in like cases' products. DFT relaxed 4 of the forms that those searches gave. The times that are listed leave out those searches' runs on the potentials.", "zero_point_terms": "They are harmonic, from the vibrations of 11 atoms at and around the reacting bonds, with all the others held."}, "known_errors": ["This sort of step hasn't been checked against measurements. Where 17 saddles from the same search were set against experiments, mostly for small molecules on silicon and metals, r²SCAN+rVV10's energy from the gas was off by 0.38 eV on average (70% of their mean size), and too low in 16.", "In a random 44 steps with a whole barrier, a harder search from another seed moved that by a mean 0.04 eV (3%), and lowered no highest saddle by over 0.05 eV, but in two it found only a barrier 0.3 or 0.5 eV (5 or 48%) higher. Of eight with a partial or stray path, it lowered one by 1.05 eV (75% of those barriers' mean). Of 11 with no barrier, it gave a saddle in one. ", "Energies are electronic ones, extrapolated to no smearing, with no zero-point, thermal or entropy terms and no spin–orbit coupling. They hold for this slab and coverage, and the slab's size wasn't varied for this case."], "reacting_bonds": {"mechanism_searched": "One S–Cl bond parts. The halves were drawn towards open atoms of the surface, but are free to end anywhere, or to part further.", "site_and_mechanism": "with Cl drawn to Zr and S to O", "bonds_to_break": ["Cl99–S97"], "pairs_that_the_search_drew_together": ["Zr85–Cl99", "O92–S97"]}, "outcome": "No barrier was found along this path. DFT followed it downhill to the reacted state. It starts 0.31 eV below the reactants apart, with the gas's nearest atom 3.4 Å from one of the surface's. The gas can also stay whole, as the adsorbed complex, and the barrier from that is unknown. The lowest product found with no other bond of the gas parted and the slab much as it was is another form of Cl (on 2 Zr) + SOCl (on 1 O and 2 Zr). DFT also met a lower product, in which the slab has rebuilt, with its atoms moving by up to 2.0 Å, for a reaction energy of -4.10 eV in r²SCAN+rVV10.", "values": [{"quantity": "barrier from the path's start to its end", "definition": "No saddle was found, in r²SCAN+rVV10. The other methods didn't test that.", "eV": {"r²SCAN+rVV10": 0.0}}, {"quantity": "adsorption energy", "definition": "The energy of the adsorbed complex less that of the reactants apart. It's negative where the gas binds, before it reacts. Only places near the reacting sites were searched.", "eV": {"r²SCAN+rVV10": -1.38, "HSE06-D3(BJ)": -1.44, "rev-vdW-DF2": -1.15, "RPBE": 0.0, "ωB97M-V": -1.39}, "agreement": "The slab's 4 methods with dispersion agree on the sign, and span 0.29 eV, or 21% of r²SCAN+rVV10's value.", "zero_point_term_to_add_eV": {"r²SCAN+rVV10": 0.04}}, {"quantity": "reaction energy", "definition": "The energy of the path's end less that of the reactants apart. It's negative where the step releases energy. The product is the minimum in which this path ends, and may not be the lowest.", "eV": {"r²SCAN+rVV10": -3.37, "HSE06-D3(BJ)": -3.57, "rev-vdW-DF2": -2.79, "RPBE": -1.36, "ωB97M-V": -3.59}, "agreement": "The slab's 4 methods with dispersion agree on the sign, and span 0.80 eV, or 24% of r²SCAN+rVV10's value. RPBE, without dispersion, has the same sign as r²SCAN+rVV10.", "zero_point_term_to_add_eV": {"r²SCAN+rVV10": 0.07}}, {"quantity": "reaction energy to the lowest product found", "definition": "The energy of the same bond's splitting, to the lowest product of a separate search over sites and conformers, which a learned potential proposed and DFT relaxed. No path to that product was calculated. This case's series take this value. In it S97 is bonded to O98, O93 and Cl100; Cl99 is bonded to Zr85 and Zr82. The lowest product also has O68–Zr85 and Zr87–O92 formed, and O69–Zr85 and Zr85–O93 parted, which its energy includes.", "eV": {"r²SCAN+rVV10": -3.82, "HSE06-D3(BJ)": -3.98, "rev-vdW-DF2": -3.21, "RPBE": -1.68, "ωB97M-V": -4.1}, "agreement": "The slab's 4 methods with dispersion agree on the sign, and span 0.89 eV, or 23% of r²SCAN+rVV10's value. RPBE, without dispersion, has the same sign as r²SCAN+rVV10."}], "states": {"about": "All of these are r²SCAN+rVV10's, unless a key names another method. An atom's number is its place in the cell, and a bonded neighbour is any atom within about 1.3 times the sum of the covalent radii, which at a saddle can be a mere contact. Energies count from the surface before the step, with any arriving gas far away. A slab's gap and edges are those of the whole thin slab at its k-points, surface states and underside included, so they aren't the material's own. Where a molecule has no bound empty level, its LUMO is a state of its box. The dipole is the whole cell's, and is positive where its positive end is on top.", "in_order": [{"state": "the surface before the step", "is": "a minimum", "bonded_neighbours_Å": {"Zr85": "O77 1.97, O93 1.99, O74 2.07, O92 2.10, O69 2.29", "O92": "Zr84 1.99, Zr85 2.10"}, "bader_charges_e": {"Zr85": 2.61, "O92": -1.3}, "gap_eV": {"r²SCAN+rVV10": 3.98, "HSE06-D3(BJ)": 5.06}, "band_edges_from_the_vacuum_eV": {"r²SCAN+rVV10": {"highest_filled": -7.34, "lowest_empty": -3.35}, "HSE06-D3(BJ)": {"highest_filled": -8.04, "lowest_empty": -2.98}}, "dipole_e_Å": 0.0}, {"state": "the arriving gas", "is": "a molecule of SOCl₂", "lengths_Å": {"Cl99–S97": 2.09}, "bonded_neighbours_Å": {"S97": "O98 1.44, Cl99 2.09, Cl100 2.09", "Cl99": "S97 2.09"}, "bader_charges_e": {"S97": 1.76, "Cl99": -0.27}, "homo_lumo_gap_eV": {"r²SCAN+rVV10": 4.43, "HSE06-D3(BJ)": 5.38}}, {"state": "the adsorbed complex", "is": "a minimum off the path, the lowest that was found with the gas whole, which may lie at another site", "energy_eV": -1.38, "lengths_Å": {"Cl99–S97": 2.14, "O98–Zr85": 2.33, "O98–Zr82": 2.35}, "bonded_neighbours_Å": {"Zr82": "O80 2.04, O94 2.04, O74 2.13, O90 2.18, O66 2.25, O98 2.35, O70 2.44, S97 3.22", "Zr85": "O77 2.00, O93 2.05, O74 2.08, O92 2.10, O69 2.30, O98 2.33", "S97": "O98 1.53, Cl100 2.07, Cl99 2.14, Zr82 3.22", "O98": "S97 1.53, Zr85 2.33, Zr82 2.35", "Cl99": "S97 2.14"}, "bader_charges_e": {"Zr82": 2.68, "Zr85": 2.66, "S97": 1.67, "O98": -1.35, "Cl99": -0.31, "sum over the atoms from the gas": -0.22}, "gap_eV": {"r²SCAN+rVV10": 3.78, "HSE06-D3(BJ)": 4.81}, "dipole_e_Å": -0.07, "other_bonds_since_the_reactants": "Zr82–S97, Zr82–O98 and Zr85–O98 formed"}, {"state": "the path's start", "is": "no minimum, but the point from which DFT's free relaxation began, as the potential's search placed it", "energy_eV": -0.31, "lengths_Å": {"Cl99–S97": 2.11, "Zr85–Cl99": 3.76, "O92–S97": 3.63}}, {"state": "the path's end", "is": "a minimum", "energy_eV": -3.37, "lengths_Å": {"Cl99–S97": 3.62, "Zr85–Cl99": 2.53, "O92–S97": 1.51}, "bonded_neighbours_Å": {"Zr85": "O93 1.92, O77 2.01, O74 2.14, O69 2.20, Cl99 2.53, Cl100 2.90", "O92": "S97 1.51, Zr84 2.19", "S97": "O98 1.47, O92 1.51, Cl100 2.28", "Cl99": "Zr85 2.53, Zr82 2.72"}, "bader_charges_e": {"Zr85": 2.58, "O92": -1.38, "S97": 2.31, "Cl99": -0.68, "sum over the atoms from the gas": -0.07}, "gap_eV": {"r²SCAN+rVV10": 2.86, "HSE06-D3(BJ)": 3.92}, "dipole_e_Å": -0.09, "other_bonds_since_the_reactants": "Zr82–Cl99, Zr85–Cl100 and Zr87–O98 formed, and Zr85–O92 parted"}]}, "structures": {"about": "Positions in Å of the reacting groups and the atoms that hold them, with the vacuum along +z. The minima and saddles are r²SCAN+rVV10's. The slab is periodic in its plane, so two bonded atoms may be printed a cell apart.", "the path's start": "O69 2.92 1.26 13.38; O74 3.19 -1.28 14.02; O77 5.32 1.52 14.32; Zr82 1.63 -2.41 14.91; Zr84 6.75 -2.40 14.91; Zr85 4.04 0.26 15.13; Zr87 9.18 0.25 15.10; O92 5.56 -1.05 15.78; O93 2.79 1.54 15.99; S97 5.85 -0.73 19.38; O98 7.13 -0.12 19.19; Cl99 4.37 0.67 18.85; Cl100 5.45 -0.75 21.44", "the path's end": "O69 2.83 1.32 13.43; O74 3.23 -1.20 13.98; O77 5.25 1.47 14.35; Zr82 1.73 -2.37 14.97; Zr84 7.07 -2.76 14.69; Zr85 3.76 0.45 15.23; Zr87 9.15 0.25 15.14; O92 6.14 -1.34 16.08; O93 2.67 1.81 16.04; S97 6.72 -0.86 17.39; O98 8.14 -0.56 17.15; Cl99 3.14 -1.24 17.00; Cl100 5.52 1.08 17.45"}, "run_times": ["search for the step's paths with the learned potential PET-MAD and D3(BJ) (100 atoms): 3,531 s on 16 vCPUs (AMD EPYC).", "starts for a second search with the learned potential PET-MAD and D3(BJ) (100 atoms): 240 s on 8 vCPUs (Intel Xeon).", "searches for saddles and their ends with a learned potential, and not DFT (100 atoms): 187 s on one shared H100.", "r²SCAN+rVV10 relaxation, with the learned potential PET-MAD choosing the steps, 8 runs (96 to 100 atoms): 38 to 131 s each on 16 vCPUs (AMD EPYC, AMD EPYC 9755, Intel Xeon, Intel Xeon 6975P-C).", "r²SCAN+rVV10 single point, with a search for lower electronic states, 10 runs (96 to 100 atoms): 60 to 163 s each on 16 vCPUs (AMD EPYC, AMD EPYC 9755, Intel Xeon, Intel Xeon 6975P-C, Intel Xeon Platinum 8488C).", "r²SCAN+rVV10 relaxation of a molecule in the DFT code, with the learned potential PET-MAD choosing the steps (4 atoms): 26 s on 8 vCPUs (AMD EPYC).", "r²SCAN+rVV10 single point of a molecule in the DFT code, with a search for lower electronic states (4 atoms): 29 s on 8 vCPUs (AMD EPYC).", "r²SCAN+rVV10 search for saddles and their ends in the DFT code, with the learned potential PET-MAD choosing the steps (100 atoms): 252 s on 16 vCPUs (AMD EPYC).", "rev-vdW-DF2 single point, with a search for lower electronic states, 2 runs (96 to 100 atoms): 55 to 71 s each on 16 vCPUs (AMD EPYC 9755).", "RPBE single point, with a search for lower electronic states, 2 runs (96 to 100 atoms): 40 to 54 s each on 16 vCPUs (AMD EPYC 9755).", "HSE06-D3(BJ) single point, with a search for lower electronic states, 2 runs (96 to 100 atoms): 14 to 18 s each on one H100.", "ωB97M-V single point, with a search for lower electronic states (100 atoms): 39 s on one H100.", "rev-vdW-DF2 single point of a molecule in the DFT code, with a search for lower electronic states (4 atoms): 25 s on 8 vCPUs (AMD EPYC).", "RPBE single point of a molecule in the DFT code, with a search for lower electronic states (4 atoms): 14 s on 8 vCPUs (AMD EPYC).", "HSE06-D3(BJ) single point of a molecule in the DFT code, with a search for lower electronic states (4 atoms): 24 s on 8 vCPUs (AMD EPYC).", "ωB97M-V single point of a molecule in the DFT code, with a search for lower electronic states (4 atoms): 51 s on 8 vCPUs (AMD EPYC).", "ωB97M-V single point, with a search for lower electronic states (96 atoms): 1,486 s on 16 vCPUs (AMD EPYC).", "rev-vdW-DF2 single points on 2 structures in the DFT code, with a search for lower electronic states (100 atoms): 175 s on 16 vCPUs (Intel Xeon).", "RPBE single points on 2 structures in the DFT code, with a search for lower electronic states (100 atoms): 80 s on 16 vCPUs (AMD EPYC).", "HSE06-D3(BJ) single points on 2 structures in the DFT code, with a search for lower electronic states (100 atoms): 839 s on 16 vCPUs (Intel Xeon 6975P-C).", "ωB97M-V single points on 2 structures in the DFT code, with a search for lower electronic states (100 atoms): 4,160 s on 16 vCPUs (Intel Xeon).", "r²SCAN+rVV10 force constants by finite differences in the DFT code, 3 runs (96 to 100 atoms): 231 to 1,181 s each on 16 vCPUs (AMD EPYC, Intel Xeon).", "r²SCAN+rVV10 force constants by finite differences in the DFT code (4 atoms): 85 s on 8 vCPUs (AMD EPYC)."]}